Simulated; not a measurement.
{"formula": "Rh3InPbS2", "space_group": "R-3m", "property": "plasma frequency and Fermi velocity", "method": {"name": "r²SCAN", "program": "The DFT code and BoltzTraP2 26.3.1", "known_error": "In our tests on 28 metals, its plasma frequencies missed the measured ones by 13% in the median and were mostly too high, most of all in the magnets Fe and FeSn, at 1.7 and 2.6 times the measured."}, "notes": ["BoltzTraP2 interpolated the bands from 189 irreducible k-points. The sums over the Fermi surface are at 300 K, without spin–orbit coupling. The plasma frequency is Drude's, unscreened. All electrons are taken to have one mean free path λ, which isn't calculated. Correlations that make electrons heavier are left out."], "caution": "The crystal's structure or ground state is in some doubt; see the notes after the results.", "structure": {"cell": {"a": 5.683, "c": 13.796}, "sites": [["Rh", "9d", 0.5, 0, 0.5], ["In", "3b", 0, 0, 0.5], ["Pb", "3a", 0, 0, 0], ["S", "6c", 0, 0, 0.2829]], "relaxed_in": "r²SCAN", "starting_structure": "a calculated one from the Materials Project"}, "values": {"plasma_frequency_eV": 2.0, "rms_fermi_velocity_1e5_m_per_s": 3.4, "resistivity_times_mean_free_path_1e-16_ohm_m2": 47.7, "lowest_plasma_frequency_eV": 1.49, "highest_plasma_frequency_eV": 2.21, "resistivity_times_mean_free_path_along_best_axis_1e-16_ohm_m2": 37.1, "resistivity_times_mean_free_path_along_worst_axis_1e-16_ohm_m2": 112}, "ground_state": {"method": "r²SCAN", "program": "dft", "energy_above_hull_meV_per_atom": 23, "magnetic_order": "none"}, "notes_on_the_results": {"notes": ["The plasma frequency is 2.21 eV in the ab plane and 1.49 along c, with a root mean square of 2.00. On their own k-mesh, these sums have 0.24 states per eV and atom at the Fermi level.", "The resistivity times λ is 37.1 × 10⁻¹⁶ Ω m² in the ab plane and 112 along c, with a harmonic mean of 47.7.", "The remaining notes are on the crystal's structure and ground state.", "The crystal lies 23 meV per atom above another structure of this formula, one from our own calculations in space group R-3m too but with its atoms arranged differently."]}, "run_times": {"this_property": ["r²SCAN single point with band energies, 2 runs (7 atoms, 7×7×7 k-mesh): 11 s (bands at 65 k-points) and 18 s (bands at 189 k-points) on 4 vCPUs (AMD EPYC).", "r²SCAN single point with band energies (7 atoms, 7×7×7 k-mesh, bands at 320 k-points): 10 s on 16 vCPUs (AMD EPYC).", "BoltzTraP2, band interpolation and Boltzmann transport, 2 runs (7 atoms, 3 bands): 3 s (65 irreducible k-points) and 3 s (189 irreducible k-points) on 4 vCPUs (AMD EPYC).", "Together these used 5.0 vCPU-minutes."]}}